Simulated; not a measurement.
{"material": "amorphous Zn₀.₆Ti₀.₄O₁.₄ on GaN", "family": "amorphous insulators on GaN and silicon carbide", "design": {"channel": "GaN", "host": "Zn", "guest": "Ti", "share": 0.4, "nitrogen": 0}, "what": "one periodic stack of amorphous Zn₀.₆Ti₀.₄O₁.₄ and GaN(0001), with two interfaces", "formula": "Ga120Ti21Zn32H18N120O83", "method": "Quenched from the melt with the learned potential PET-MAD, and partly relaxed in r²SCAN with the channel's inner planes held. The barriers use this stack's line-up, HSE06 edges for the channel, and dielectric-dependent PBE0 edges for the vibrating glass. The channel is two mirrored halves, whose backs are capped with hydrogen and face each other across a gap.", "check_against_measurements": {"summary": "Barriers for holes were compared with 18 photoemission values from three groups, mostly of simple oxides on GaN. A change of insulator within one group's values was 0.63 eV off, against 1.03 eV for predicting no change, but among the metal oxides alone it was hardly better than predicting no change. Barriers for electrons failed the same check (1.6 eV off, no better than no change), and oxynitrides, the interface's own dipole and the other properties are unchecked.", "properties": {"barrier for holes": {"bar": "missed, with an error in a change of 0.63 eV, where 0.5 was allowed and predicting no change gives 1.03", "least_change_taken_as_resolved": "0.65 eV"}}, "failed": {"barrier for electrons": "an error in a change of 1.63 eV, against a bar of 0.50 and 1.60 for predicting no change"}}, "known_limit": "Against 12 measured cases on GaN and SiC, ten of this method's conduction edges were within about 0.8 eV, as often high as low. MgO's was about 3 eV too low, and that of an oxide of Al and Ti 1.5 eV too high. So a change in the barrier for electrons between insulators was no better than predicting none.", "caveats": ["By our own rule, a cell is partly crystallised if its cations' strongest Bragg peak is over half a perfect crystal's. Glassy ones have 0.15 to 0.4 of it, and some lie between.", "The hybrid's gaps of these glasses can miss those of real films by about 2 eV either way. Silica's is 9.9 eV against a measured 8.9 (Afanas'ev and Stesmans, 2000), and MgO's barriers on GaN are 2.3 eV for holes and 0.1 for electrons, against a measured 1.2 and 2.8 (Supardan and colleagues, 2019)."], "against_photoemission": "This very pair wasn't compared. In the check's ZnO on GaN, the barrier for holes is 0.71 eV below one group's measured value. This design may miss by another amount.", "quench_ps": 14.4, "partly_crystallised": false, "strongest_bragg_peak_of_the_cations": 0.223, "barriers_ev": {"electrons": 1.023, "holes": 0.62}, "r2scan_gap_at_one_k_point_ev": 2.42, "largest_force_left_ev_angstrom": 0.043, "structure_from_learned_potential": {"lattice_angstrom": [[9.567, 5.524, 0.0], [-9.567, 5.524, 0.0], [0.0, 0.0, 46.487]], "sites_fractional": [["Ga", 0.0057, 0.5074, 0.6018], ["Ga", 0.1653, 0.8346, 0.5994], ["Ga", 0.0001, 0.9995, 0.603], ["Ga", 0.1683, 0.3331, 0.6018], ["Ga", 0.3421, 0.6699, 0.6034], ["Ga", 0.329, 0.1628, 0.6046], ["Ga", 0.5042, 0.5035, 0.6051], ["Ga", 0.6715, 0.8401, 0.6041], ["Ga", 0.4992, 0.0002, 0.602], ["Ga", 0.6685, 0.3317, 0.6039], ["Ga", 0.8367, 0.6683, 0.6036], ["Ga", 0.8391, 0.1747, 0.6042], ["N", 0.1754, 0.6709, 0.5889], ["N", 0.3347, 0.0025, 0.5887], ["N", 0.1668, 0.165, 0.589], ["N", 0.3372, 0.4999, 0.59], ["N", 0.5053, 0.8377, 0.5894], ["N", 0.4985, 0.3326, 0.5918], ["N", 0.6697, 0.6703, 0.5905], ["N", 0.8362, 0.0062, 0.5901], ["N", 0.6682, 0.166, 0.5899], ["N", 0.834, 0.5009, 0.5896], ["N", 0.997, 0.8334, 0.5882], ["N", 0.0039, 0.3388, 0.5894], ["Ga", 0.1682, 0.6667, 0.5471], ["Ga", 0.3341, 0.0013, 0.5471], ["Ga", 0.1668, 0.1659, 0.5474], ["Ga", 0.3343, 0.5, 0.5478], ["Ga", 0.501, 0.8339, 0.5475], ["Ga", 0.4995, 0.3332, 0.5487], ["Ga", 0.6671, 0.6672, 0.5482], ["Ga", 0.8335, 0.0008, 0.548], ["Ga", 0.6673, 0.1667, 0.5478], ["Ga", 0.8331, 0.5002, 0.5477], ["Ga", 0.9986, 0.8333, 0.5469], ["Ga", 0.0001, 0.3335, 0.5475], ["N", 0.0, 0.5, 0.5339], ["N", 0.1667, 0.8333, 0.5339], ["N", 0.0, 0.0, 0.5339], ["N", 0.1667, 0.3333, 0.5339], ["N", 0.3333, 0.6667, 0.5339], ["N", 0.3333, 0.1667, 0.5339], ["N", 0.5, 0.5, 0.5339], ["N", 0.6667, 0.8333, 0.5339], ["N", 0.5, 0.0, 0.5339], ["N", 0.6667, 0.3333, 0.5339], ["N", 0.8333, 0.6667, 0.5339], ["N", 0.8333, 0.1667, 0.5339], ["Ga", 0.0, 0.5, 0.4918], ["Ga", 0.1667, 0.8333, 0.4918], ["Ga", 0.0, 0.0, 0.4918], ["Ga", 0.1667, 0.3333, 0.4918], ["Ga", 0.3333, 0.6667, 0.4918], ["Ga", 0.3333, 0.1667, 0.4918], ["Ga", 0.5, 0.5, 0.4918], ["Ga", 0.6667, 0.8333, 0.4918], ["Ga", 0.5, 0.0, 0.4918], ["Ga", 0.6667, 0.3333, 0.4918], ["Ga", 0.8333, 0.6667, 0.4918], ["Ga", 0.8333, 0.1667, 0.4918], ["N", 0.1667, 0.6667, 0.478], ["N", 0.3333, 1.0, 0.478], ["N", 0.1667, 0.1667, 0.478], ["N", 0.3333, 0.5, 0.478], ["N", 0.5, 0.8333, 0.478], ["N", 0.5, 0.3333, 0.478], ["N", 0.6667, 0.6667, 0.478], ["N", 0.8333, 1.0, 0.478], ["N", 0.6667, 0.1667, 0.478], ["N", 0.8333, 0.5, 0.478], ["N", 0.0, 0.8333, 0.478], ["N", 1.0, 0.3333, 0.478], ["Ga", 0.1667, 0.6667, 0.436], ["Ga", 0.3333, 1.0, 0.436], ["Ga", 0.1667, 0.1667, 0.436], ["Ga", 0.3333, 0.5, 0.436], ["Ga", 0.5, 0.8333, 0.436], ["Ga", 0.5, 0.3333, 0.436], ["Ga", 0.6667, 0.6667, 0.436], ["Ga", 0.8333, 1.0, 0.436], ["Ga", 0.6667, 0.1667, 0.436], ["Ga", 0.8333, 0.5, 0.436], ["Ga", 0.0, 0.8333, 0.436], ["Ga", 1.0, 0.3333, 0.436], ["N", 0.0, 0.5, 0.4222], ["N", 0.1667, 0.8333, 0.4222], ["N", 0.0, 0.0, 0.4222], ["N", 0.1667, 0.3333, 0.4222], ["N", 0.3333, 0.6667, 0.4222], ["N", 0.3333, 0.1667, 0.4222], ["N", 0.5, 0.5, 0.4222], ["N", 0.6667, 0.8333, 0.4222], ["N", 0.5, 0.0, 0.4222], ["N", 0.6667, 0.3333, 0.4222], ["N", 0.8333, 0.6667, 0.4222], ["N", 0.8333, 0.1667, 0.4222], ["Ga", 0.0, 0.5, 0.3801], ["Ga", 0.1667, 0.8333, 0.3801], ["Ga", 0.0, 0.0, 0.3801], ["Ga", 0.1667, 0.3333, 0.3801], ["Ga", 0.3333, 0.6667, 0.3801], ["Ga", 0.3333, 0.1667, 0.3801], ["Ga", 0.5, 0.5, 0.3801], ["Ga", 0.6667, 0.8333, 0.3801], ["Ga", 0.5, 0.0, 0.3801], ["Ga", 0.6667, 0.3333, 0.3801], ["Ga", 0.8333, 0.6667, 0.3801], ["Ga", 0.8333, 0.1667, 0.3801], ["N", 0.1667, 0.6667, 0.3663], ["N", 0.3333, 1.0, 0.3663], ["N", 0.1667, 0.1667, 0.3663], ["N", 0.3333, 0.5, 0.3663], ["N", 0.5, 0.8333, 0.3663], ["N", 0.5, 0.3333, 0.3663], ["N", 0.6667, 0.6667, 0.3663], ["N", 0.8333, 1.0, 0.3663], ["N", 0.6667, 0.1667, 0.3663], ["N", 0.8333, 0.5, 0.3663], ["N", 0.0, 0.8333, 0.3663], ["N", 1.0, 0.3333, 0.3663], ["H", 0.3333, 1.0, 0.3444], ["H", 0.1667, 0.1667, 0.3444], ["H", 0.3333, 0.5, 0.3444], ["H", 0.5, 0.8333, 0.3444], ["H", 0.6667, 0.6667, 0.3444], ["H", 0.6667, 0.1667, 0.3444], ["H", 0.8333, 0.5, 0.3444], ["H", 0.0, 0.8333, 0.3444], ["H", 1.0, 0.3333, 0.3444], ["Ga", 0.997, 0.4953, 0.0006], ["Ga", 0.1644, 0.8304, 0.0027], ["Ga", 0.997, 0.9963, 0.0006], ["Ga", 0.1651, 0.3328, 0.9993], ["Ga", 0.3352, 0.6675, 0.001], ["Ga", 0.3295, 0.164, 0.9984], ["Ga", 0.4985, 0.5018, 0.0008], ["Ga", 0.6685, 0.8311, 0.0003], ["Ga", 0.4974, 0.9986, 0.0005], ["Ga", 0.6607, 0.3286, 0.9994], ["Ga", 0.8323, 0.6622, 0.0026], ["Ga", 0.8286, 0.1615, 0.9988], ["N", 0.1653, 0.6628, 0.0141], ["N", 0.332, 0.0005, 0.0141], ["N", 0.1641, 0.165, 0.0129], ["N", 0.3295, 0.4988, 0.0143], ["N", 0.5022, 0.8337, 0.0138], ["N", 0.4946, 0.3314, 0.0131], ["N", 0.6659, 0.6642, 0.0147], ["N", 0.8321, 0.9985, 0.0139], ["N", 0.6642, 0.1638, 0.0135], ["N", 0.8299, 0.4941, 0.0142], ["N", 0.9985, 0.8307, 0.0151], ["N", 0.9963, 0.3275, 0.0133], ["Ga", 0.1665, 0.6656, 0.0561], ["Ga", 0.3338, 0.0011, 0.056], ["Ga", 0.1668, 0.1668, 0.0553], ["Ga", 0.3325, 0.4995, 0.056], ["Ga", 0.5007, 0.8336, 0.0559], ["Ga", 0.4992, 0.3329, 0.0554], ["Ga", 0.6663, 0.6664, 0.0564], ["Ga", 0.8333, 0.0002, 0.0558], ["Ga", 0.6669, 0.1666, 0.0555], ["Ga", 0.8328, 0.4987, 0.056], ["Ga", 0.9999, 0.8334, 0.0566], ["Ga", 0.9996, 0.332, 0.0554], ["N", 0.0, 0.5, 0.0696], ["N", 0.1667, 0.8333, 0.0696], ["N", 0.0, 0.0, 0.0696], ["N", 0.1667, 0.3333, 0.0696], ["N", 0.3333, 0.6667, 0.0696], ["N", 0.3333, 0.1667, 0.0696], ["N", 0.5, 0.5, 0.0696], ["N", 0.6667, 0.8333, 0.0696], ["N", 0.5, 0.0, 0.0696], ["N", 0.6667, 0.3333, 0.0696], ["N", 0.8333, 0.6667, 0.0696], ["N", 0.8333, 0.1667, 0.0696], ["Ga", 0.0, 0.5, 0.1117], ["Ga", 0.1667, 0.8333, 0.1117], ["Ga", 0.0, 0.0, 0.1117], ["Ga", 0.1667, 0.3333, 0.1117], ["Ga", 0.3333, 0.6667, 0.1117], ["Ga", 0.3333, 0.1667, 0.1117], ["Ga", 0.5, 0.5, 0.1117], ["Ga", 0.6667, 0.8333, 0.1117], ["Ga", 0.5, 0.0, 0.1117], ["Ga", 0.6667, 0.3333, 0.1117], ["Ga", 0.8333, 0.6667, 0.1117], ["Ga", 0.8333, 0.1667, 0.1117], ["N", 0.1667, 0.6667, 0.1255], ["N", 0.3333, 1.0, 0.1255], ["N", 0.1667, 0.1667, 0.1255], ["N", 0.3333, 0.5, 0.1255], ["N", 0.5, 0.8333, 0.1255], ["N", 0.5, 0.3333, 0.1255], ["N", 0.6667, 0.6667, 0.1255], ["N", 0.8333, 1.0, 0.1255], ["N", 0.6667, 0.1667, 0.1255], ["N", 0.8333, 0.5, 0.1255], ["N", 0.0, 0.8333, 0.1255], ["N", 1.0, 0.3333, 0.1255], ["Ga", 0.1667, 0.6667, 0.1676], ["Ga", 0.3333, 1.0, 0.1676], ["Ga", 0.1667, 0.1667, 0.1676], ["Ga", 0.3333, 0.5, 0.1676], ["Ga", 0.5, 0.8333, 0.1676], ["Ga", 0.5, 0.3333, 0.1676], ["Ga", 0.6667, 0.6667, 0.1676], ["Ga", 0.8333, 1.0, 0.1676], ["Ga", 0.6667, 0.1667, 0.1676], ["Ga", 0.8333, 0.5, 0.1676], ["Ga", 0.0, 0.8333, 0.1676], ["Ga", 1.0, 0.3333, 0.1676], ["N", 0.0, 0.5, 0.1814], ["N", 0.1667, 0.8333, 0.1814], ["N", 0.0, 0.0, 0.1814], ["N", 0.1667, 0.3333, 0.1814], ["N", 0.3333, 0.6667, 0.1814], ["N", 0.3333, 0.1667, 0.1814], ["N", 0.5, 0.5, 0.1814], ["N", 0.6667, 0.8333, 0.1814], ["N", 0.5, 0.0, 0.1814], ["N", 0.6667, 0.3333, 0.1814], ["N", 0.8333, 0.6667, 0.1814], ["N", 0.8333, 0.1667, 0.1814], ["Ga", 0.0, 0.5, 0.2235], ["Ga", 0.1667, 0.8333, 0.2235], ["Ga", 0.0, 0.0, 0.2235], ["Ga", 0.1667, 0.3333, 0.2235], ["Ga", 0.3333, 0.6667, 0.2235], ["Ga", 0.3333, 0.1667, 0.2235], ["Ga", 0.5, 0.5, 0.2235], ["Ga", 0.6667, 0.8333, 0.2235], ["Ga", 0.5, 0.0, 0.2235], ["Ga", 0.6667, 0.3333, 0.2235], ["Ga", 0.8333, 0.6667, 0.2235], ["Ga", 0.8333, 0.1667, 0.2235], ["N", 0.1667, 0.6667, 0.2372], ["N", 0.3333, 1.0, 0.2372], ["N", 0.1667, 0.1667, 0.2372], ["N", 0.3333, 0.5, 0.2372], ["N", 0.5, 0.8333, 0.2372], ["N", 0.5, 0.3333, 0.2372], ["N", 0.6667, 0.6667, 0.2372], ["N", 0.8333, 1.0, 0.2372], ["N", 0.6667, 0.1667, 0.2372], ["N", 0.8333, 0.5, 0.2372], ["N", 0.0, 0.8333, 0.2372], ["N", 1.0, 0.3333, 0.2372], ["H", 0.3333, 1.0, 0.2592], ["H", 0.1667, 0.1667, 0.2592], ["H", 0.3333, 0.5, 0.2592], ["H", 0.5, 0.8333, 0.2592], ["H", 0.6667, 0.6667, 0.2592], ["H", 0.6667, 0.1667, 0.2592], ["H", 0.8333, 0.5, 0.2592], ["H", 0.0, 0.8333, 0.2592], ["H", 1.0, 0.3333, 0.2592], ["O", 0.522, 0.6783, 0.822], ["Zn", 0.9809, 0.3243, 0.837], ["O", 0.0104, 0.8201, 0.6924], ["Zn", 0.9599, 0.827, 0.7922], ["Zn", 0.783, 0.9753, 0.8262], ["O", 0.3475, 0.6932, 0.9606], ["O", 0.5637, 0.5104, 0.864], ["O", 0.2831, 0.2713, 0.7861], ["O", 0.5998, 0.2577, 0.8489], ["O", 0.8803, 0.4001, 0.8062], ["Zn", 0.502, 0.1943, 0.9343], ["Ti", 0.0323, 0.7004, 0.6671], ["O", 0.6005, 0.38, 0.6969], ["O", 0.2836, 0.1164, 0.6445], ["Zn", 0.6485, 0.1574, 0.6639], ["Zn", 0.943, 0.5334, 0.7755], ["Zn", 0.0198, 0.6449, 0.8374], ["O", 0.6606, 0.0184, 0.6931], ["Zn", 0.7184, 0.7254, 0.7358], ["O", 0.5483, 0.8458, 0.9173], ["O", 0.7853, 0.4829, 0.9046], ["O", 0.4316, 0.515, 0.7655], ["O", 0.2257, 0.7132, 0.9119], ["O", 0.6767, 0.3245, 0.643], ["Zn", 0.898, 0.4124, 0.8883], ["Zn", 0.8257, 0.4823, 0.946], ["Ti", 0.6229, 0.4918, 0.8992], ["O", 0.949, 0.8477, 0.9125], ["O", 0.2761, 0.1998, 0.8433], ["O", 0.2966, 0.2873, 0.691], ["Zn", 0.0389, 0.1519, 0.73], ["Zn", 0.1748, 0.5443, 0.9415], ["Zn", 0.4075, 0.1392, 0.8343], ["O", 0.9051, 0.5318, 0.6859], ["Zn", 0.6903, 0.4868, 0.6618], ["Zn", 0.7906, 0.4781, 0.7227], ["O", 0.6355, 0.9631, 0.8544], ["Zn", 0.3371, 0.3445, 0.9431], ["O", 0.1585, 0.0732, 0.7367], ["O", 0.3001, 0.9702, 0.9145], ["O", 0.7792, 0.3283, 0.7488], ["Ti", 0.5306, 0.4285, 0.77], ["O", 0.1483, 0.8409, 0.6385], ["O", 0.473, 0.0029, 0.6425], ["Zn", 0.6523, 0.0307, 0.937], ["O", 0.5435, 0.5331, 0.6453], ["O", 0.8249, 0.2417, 0.8657], ["Zn", 0.2744, 0.4435, 0.7056], ["O", 0.8542, 0.6686, 0.644], ["O", 0.9911, 0.4817, 0.9608], ["O", 0.0596, 0.4152, 0.9092], ["O", 0.8481, 0.2034, 0.6439], ["O", 0.2297, 0.424, 0.8581], ["O", 0.2439, 0.592, 0.7768], ["O", 0.4096, 0.9947, 0.8589], ["Ti", 0.2648, 0.0989, 0.7677], ["O", 0.7544, 0.7965, 0.8621], ["Zn", 0.7314, 0.4173, 0.8269], ["O", 0.706, 0.0854, 0.8006], ["Ti", 0.3144, 0.9678, 0.6615], ["Ti", 0.6783, 0.6631, 0.8304], ["O", 0.6119, 0.1387, 0.9074], ["Zn", 0.6444, 0.8419, 0.8845], ["O", 0.2223, 0.7828, 0.6823], ["Ti", 0.9501, 0.3932, 0.6699], ["O", 0.8097, 0.2748, 0.6943], ["O", 0.1597, 0.3023, 0.641], ["O", 0.3589, 0.5575, 0.9111], ["Ti", 0.3181, 0.8476, 0.9406], ["O", 0.4701, 0.3431, 0.9139], ["Ti", 0.8343, 0.7986, 0.9429], ["O", 0.0005, 0.1207, 0.6891], ["O", 0.3173, 0.1613, 0.9579], ["O", 0.1694, 0.3458, 0.9589], ["O", 0.3108, 0.7189, 0.8621], ["O", 0.5678, 0.0415, 0.7448], ["O", 0.9155, 0.832, 0.7499], ["O", 0.439, 0.2568, 0.7463], ["Ti", 0.23, 0.4214, 0.7736], ["O", 0.1632, 0.3548, 0.7389], ["O", 0.6114, 0.4792, 0.8058], ["Zn", 0.228, 0.7598, 0.781], ["Ti", 0.0555, 0.824, 0.7332], ["Zn", 0.1507, 0.9824, 0.9402], ["Ti", 0.1371, 0.1724, 0.8171], ["Zn", 0.3769, 0.3852, 0.8572], ["O", 0.1162, 0.4516, 0.6856], ["O", 0.1048, 0.8169, 0.8636], ["O", 0.9721, 0.1154, 0.8352], ["O", 0.4187, 0.6358, 0.6957], ["O", 0.685, 0.8506, 0.6444], ["O", 0.792, 0.8116, 0.8069], ["Zn", 0.982, 0.2873, 0.9414], ["Zn", 0.4797, 0.7039, 0.7811], ["O", 0.1777, 0.8333, 0.9628], ["O", 0.8412, 0.6588, 0.9624], ["O", 0.6832, 0.8172, 0.9607], ["O", 0.4312, 0.112, 0.7933], ["O", 0.2215, 0.9029, 0.7567], ["Zn", 0.8649, 0.831, 0.6664], ["Ti", 0.6342, 0.1315, 0.8686], ["O", 0.0468, 0.7104, 0.7988], ["O", 0.6783, 0.5362, 0.7472], ["O", 0.6993, 0.7323, 0.6915], ["O", 0.3896, 0.0766, 0.6933], ["Ti", 0.7469, 0.1729, 0.7286], ["Ti", 0.1452, 0.1674, 0.6629], ["Zn", 0.2638, 0.6395, 0.6721], ["O", 0.8212, 0.1455, 0.9587], ["O", 0.392, 0.6761, 0.6413], ["Ti", 0.2668, 0.8555, 0.8793], ["O", 0.9886, 0.6378, 0.7401], ["O", 0.9847, 0.9621, 0.9614], ["O", 0.4752, 0.5235, 0.9622], ["Ti", 0.4286, 0.2494, 0.7066], ["O", 0.4264, 0.8525, 0.7963], ["O", 0.1173, 0.0192, 0.7972], ["Ti", 0.4977, 0.6663, 0.9356], ["Zn", 0.9136, 0.7758, 0.8739], ["Zn", 0.4627, 0.8105, 0.8361], ["O", 0.4828, 0.9924, 0.9603], ["Zn", 0.5635, 0.8711, 0.7194], ["Ti", 0.5498, 0.6809, 0.6656], ["Zn", 0.8734, 0.2442, 0.783], ["O", 0.0453, 0.511, 0.8587], ["O", 0.8735, 0.1425, 0.7465], ["O", 0.8279, 0.6124, 0.844], ["O", 0.079, 0.3106, 0.7994], ["Ti", 0.5395, 0.0327, 0.7836], ["Zn", 0.8188, 0.0426, 0.6686], ["O", 0.657, 0.6572, 0.9179], ["Ti", 0.2107, 0.541, 0.8804], ["O", 0.6545, 0.3276, 0.9603], ["O", 0.0288, 0.5395, 0.641], ["O", 0.9924, 0.0003, 0.6429], ["O", 0.6039, 0.7951, 0.75]]}, "structure_after_r2scan": {"lattice_angstrom": [[9.567, 5.524, 0.0], [-9.567, 5.524, 0.0], [0.0, 0.0, 46.487]], "sites_fractional": [["Ga", 0.0063, 0.5082, 0.602], ["Ga", 0.1667, 0.8358, 0.5996], ["Ga", 0.0008, 0.0009, 0.603], ["Ga", 0.1693, 0.3341, 0.6021], ["Ga", 0.3425, 0.6708, 0.6038], ["Ga", 0.3291, 0.1631, 0.6047], ["Ga", 0.5053, 0.5045, 0.6051], ["Ga", 0.672, 0.8408, 0.6044], ["Ga", 0.4996, 0.0008, 0.6022], ["Ga", 0.6685, 0.3323, 0.6044], ["Ga", 0.8375, 0.6694, 0.6037], ["Ga", 0.84, 0.1766, 0.6046], ["N", 0.176, 0.6717, 0.589], ["N", 0.3355, 0.0036, 0.5886], ["N", 0.1676, 0.1662, 0.589], ["N", 0.3381, 0.5011, 0.5902], ["N", 0.5057, 0.8383, 0.5894], ["N", 0.4989, 0.3332, 0.5918], ["N", 0.6706, 0.6714, 0.5904], ["N", 0.8367, 0.0076, 0.5902], ["N", 0.6688, 0.1671, 0.5901], ["N", 0.8343, 0.5012, 0.5898], ["N", 0.9985, 0.8349, 0.5884], ["N", 0.0052, 0.34, 0.5895], ["Ga", 0.1684, 0.6669, 0.5473], ["Ga", 0.3342, 0.0014, 0.5471], ["Ga", 0.1669, 0.1661, 0.5476], ["Ga", 0.3344, 0.5002, 0.5481], ["Ga", 0.501, 0.8341, 0.5477], ["Ga", 0.4995, 0.3333, 0.5488], ["Ga", 0.6672, 0.6675, 0.5483], ["Ga", 0.8335, 0.0011, 0.5482], ["Ga", 0.6673, 0.1669, 0.548], ["Ga", 0.833, 0.5002, 0.5479], ["Ga", 0.9987, 0.8334, 0.547], ["Ga", 0.0003, 0.3337, 0.5476], ["N", 0.0, 0.5, 0.5339], ["N", 0.1667, 0.8333, 0.5339], ["N", 0.0, 0.0, 0.5339], ["N", 0.1667, 0.3333, 0.5339], ["N", 0.3333, 0.6667, 0.5339], ["N", 0.3333, 0.1667, 0.5339], ["N", 0.5, 0.5, 0.5339], ["N", 0.6667, 0.8333, 0.5339], ["N", 0.5, 0.0, 0.5339], ["N", 0.6667, 0.3333, 0.5339], ["N", 0.8333, 0.6667, 0.5339], ["N", 0.8333, 0.1667, 0.5339], ["Ga", 0.0, 0.5, 0.4918], ["Ga", 0.1667, 0.8333, 0.4918], ["Ga", 0.0, 0.0, 0.4918], ["Ga", 0.1667, 0.3333, 0.4918], ["Ga", 0.3333, 0.6667, 0.4918], ["Ga", 0.3333, 0.1667, 0.4918], ["Ga", 0.5, 0.5, 0.4918], ["Ga", 0.6667, 0.8333, 0.4918], ["Ga", 0.5, 0.0, 0.4918], ["Ga", 0.6667, 0.3333, 0.4918], ["Ga", 0.8333, 0.6667, 0.4918], ["Ga", 0.8333, 0.1667, 0.4918], ["N", 0.1667, 0.6667, 0.478], ["N", 0.3333, 1.0, 0.478], ["N", 0.1667, 0.1667, 0.478], ["N", 0.3333, 0.5, 0.478], ["N", 0.5, 0.8333, 0.478], ["N", 0.5, 0.3333, 0.478], ["N", 0.6667, 0.6667, 0.478], ["N", 0.8333, 1.0, 0.478], ["N", 0.6667, 0.1667, 0.478], ["N", 0.8333, 0.5, 0.478], ["N", 0.0, 0.8333, 0.478], ["N", 1.0, 0.3333, 0.478], ["Ga", 0.1667, 0.6667, 0.436], ["Ga", 0.3333, 1.0, 0.436], ["Ga", 0.1667, 0.1667, 0.436], ["Ga", 0.3333, 0.5, 0.436], ["Ga", 0.5, 0.8333, 0.436], ["Ga", 0.5, 0.3333, 0.436], ["Ga", 0.6667, 0.6667, 0.436], ["Ga", 0.8333, 1.0, 0.436], ["Ga", 0.6667, 0.1667, 0.436], ["Ga", 0.8333, 0.5, 0.436], ["Ga", 0.0, 0.8333, 0.436], ["Ga", 1.0, 0.3333, 0.436], ["N", 0.0, 0.5, 0.4222], ["N", 0.1667, 0.8333, 0.4222], ["N", 0.0, 0.0, 0.4222], ["N", 0.1667, 0.3333, 0.4222], ["N", 0.3333, 0.6667, 0.4222], ["N", 0.3333, 0.1667, 0.4222], ["N", 0.5, 0.5, 0.4222], ["N", 0.6667, 0.8333, 0.4222], ["N", 0.5, 0.0, 0.4222], ["N", 0.6667, 0.3333, 0.4222], ["N", 0.8333, 0.6667, 0.4222], ["N", 0.8333, 0.1667, 0.4222], ["Ga", 0.0, 0.5, 0.3801], ["Ga", 0.1667, 0.8333, 0.3801], ["Ga", 0.0, 0.0, 0.3801], ["Ga", 0.1667, 0.3333, 0.3801], ["Ga", 0.3333, 0.6667, 0.3801], ["Ga", 0.3333, 0.1667, 0.3801], ["Ga", 0.5, 0.5, 0.3801], ["Ga", 0.6667, 0.8333, 0.3801], ["Ga", 0.5, 0.0, 0.3801], ["Ga", 0.6667, 0.3333, 0.3801], ["Ga", 0.8333, 0.6667, 0.3801], ["Ga", 0.8333, 0.1667, 0.3801], ["N", 0.1667, 0.6667, 0.3663], ["N", 0.3333, 1.0, 0.3663], ["N", 0.1667, 0.1667, 0.3663], ["N", 0.3333, 0.5, 0.3663], ["N", 0.5, 0.8333, 0.3663], ["N", 0.5, 0.3333, 0.3663], ["N", 0.6667, 0.6667, 0.3663], ["N", 0.8333, 1.0, 0.3663], ["N", 0.6667, 0.1667, 0.3663], ["N", 0.8333, 0.5, 0.3663], ["N", 0.0, 0.8333, 0.3663], ["N", 1.0, 0.3333, 0.3663], ["H", 0.3333, 1.0, 0.3444], ["H", 0.1667, 0.1667, 0.3444], ["H", 0.3333, 0.5, 0.3444], ["H", 0.5, 0.8333, 0.3444], ["H", 0.6667, 0.6667, 0.3444], ["H", 0.6667, 0.1667, 0.3444], ["H", 0.8333, 0.5, 0.3444], ["H", 0.0, 0.8333, 0.3444], ["H", 1.0, 0.3333, 0.3444], ["Ga", 0.9964, 0.495, 0.0006], ["Ga", 0.1641, 0.8304, 0.0023], ["Ga", 0.9961, 0.9961, 0.0007], ["Ga", 0.1647, 0.3324, 0.9991], ["Ga", 0.3343, 0.6669, 0.0009], ["Ga", 0.3283, 0.163, 0.998], ["Ga", 0.4977, 0.5015, 0.0007], ["Ga", 0.6683, 0.831, 0.0004], ["Ga", 0.4968, 0.9981, 0.0005], ["Ga", 0.6598, 0.328, 0.9993], ["Ga", 0.8319, 0.6623, 0.0027], ["Ga", 0.8283, 0.1613, 0.9986], ["N", 0.1648, 0.6629, 0.014], ["N", 0.3315, 0.0002, 0.014], ["N", 0.1638, 0.1647, 0.0129], ["N", 0.3291, 0.4988, 0.0143], ["N", 0.5016, 0.8331, 0.0138], ["N", 0.4937, 0.3309, 0.0129], ["N", 0.6655, 0.6639, 0.0148], ["N", 0.8315, 0.9986, 0.014], ["N", 0.664, 0.1635, 0.0134], ["N", 0.8293, 0.4939, 0.0142], ["N", 0.9985, 0.8305, 0.015], ["N", 0.996, 0.3274, 0.0133], ["Ga", 0.1664, 0.6658, 0.056], ["Ga", 0.3337, 0.0012, 0.0558], ["Ga", 0.1668, 0.1668, 0.0552], ["Ga", 0.3324, 0.4996, 0.0559], ["Ga", 0.5006, 0.8336, 0.0558], ["Ga", 0.4989, 0.3328, 0.0552], ["Ga", 0.6662, 0.6663, 0.0563], ["Ga", 0.8331, 0.0003, 0.0558], ["Ga", 0.6669, 0.1665, 0.0554], ["Ga", 0.8326, 0.4987, 0.056], ["Ga", 0.9999, 0.8334, 0.0565], ["Ga", 0.9995, 0.3319, 0.0554], ["N", 0.0, 0.5, 0.0696], ["N", 0.1667, 0.8333, 0.0696], ["N", 0.0, 0.0, 0.0696], ["N", 0.1667, 0.3333, 0.0696], ["N", 0.3333, 0.6667, 0.0696], ["N", 0.3333, 0.1667, 0.0696], ["N", 0.5, 0.5, 0.0696], ["N", 0.6667, 0.8333, 0.0696], ["N", 0.5, 0.0, 0.0696], ["N", 0.6667, 0.3333, 0.0696], ["N", 0.8333, 0.6667, 0.0696], ["N", 0.8333, 0.1667, 0.0696], ["Ga", 0.0, 0.5, 0.1117], ["Ga", 0.1667, 0.8333, 0.1117], ["Ga", 0.0, 0.0, 0.1117], ["Ga", 0.1667, 0.3333, 0.1117], ["Ga", 0.3333, 0.6667, 0.1117], ["Ga", 0.3333, 0.1667, 0.1117], ["Ga", 0.5, 0.5, 0.1117], ["Ga", 0.6667, 0.8333, 0.1117], ["Ga", 0.5, 0.0, 0.1117], ["Ga", 0.6667, 0.3333, 0.1117], ["Ga", 0.8333, 0.6667, 0.1117], ["Ga", 0.8333, 0.1667, 0.1117], ["N", 0.1667, 0.6667, 0.1255], ["N", 0.3333, 1.0, 0.1255], ["N", 0.1667, 0.1667, 0.1255], ["N", 0.3333, 0.5, 0.1255], ["N", 0.5, 0.8333, 0.1255], ["N", 0.5, 0.3333, 0.1255], ["N", 0.6667, 0.6667, 0.1255], ["N", 0.8333, 1.0, 0.1255], ["N", 0.6667, 0.1667, 0.1255], ["N", 0.8333, 0.5, 0.1255], ["N", 0.0, 0.8333, 0.1255], ["N", 1.0, 0.3333, 0.1255], ["Ga", 0.1667, 0.6667, 0.1676], ["Ga", 0.3333, 1.0, 0.1676], ["Ga", 0.1667, 0.1667, 0.1676], ["Ga", 0.3333, 0.5, 0.1676], ["Ga", 0.5, 0.8333, 0.1676], ["Ga", 0.5, 0.3333, 0.1676], ["Ga", 0.6667, 0.6667, 0.1676], ["Ga", 0.8333, 1.0, 0.1676], ["Ga", 0.6667, 0.1667, 0.1676], ["Ga", 0.8333, 0.5, 0.1676], ["Ga", 0.0, 0.8333, 0.1676], ["Ga", 1.0, 0.3333, 0.1676], ["N", 0.0, 0.5, 0.1814], ["N", 0.1667, 0.8333, 0.1814], ["N", 0.0, 0.0, 0.1814], ["N", 0.1667, 0.3333, 0.1814], ["N", 0.3333, 0.6667, 0.1814], ["N", 0.3333, 0.1667, 0.1814], ["N", 0.5, 0.5, 0.1814], ["N", 0.6667, 0.8333, 0.1814], ["N", 0.5, 0.0, 0.1814], ["N", 0.6667, 0.3333, 0.1814], ["N", 0.8333, 0.6667, 0.1814], ["N", 0.8333, 0.1667, 0.1814], ["Ga", 0.0, 0.5, 0.2235], ["Ga", 0.1667, 0.8333, 0.2235], ["Ga", 0.0, 0.0, 0.2235], ["Ga", 0.1667, 0.3333, 0.2235], ["Ga", 0.3333, 0.6667, 0.2235], ["Ga", 0.3333, 0.1667, 0.2235], ["Ga", 0.5, 0.5, 0.2235], ["Ga", 0.6667, 0.8333, 0.2235], ["Ga", 0.5, 0.0, 0.2235], ["Ga", 0.6667, 0.3333, 0.2235], ["Ga", 0.8333, 0.6667, 0.2235], ["Ga", 0.8333, 0.1667, 0.2235], ["N", 0.1667, 0.6667, 0.2372], ["N", 0.3333, 1.0, 0.2372], ["N", 0.1667, 0.1667, 0.2372], ["N", 0.3333, 0.5, 0.2372], ["N", 0.5, 0.8333, 0.2372], ["N", 0.5, 0.3333, 0.2372], ["N", 0.6667, 0.6667, 0.2372], ["N", 0.8333, 1.0, 0.2372], ["N", 0.6667, 0.1667, 0.2372], ["N", 0.8333, 0.5, 0.2372], ["N", 0.0, 0.8333, 0.2372], ["N", 1.0, 0.3333, 0.2372], ["H", 0.3333, 1.0, 0.2592], ["H", 0.1667, 0.1667, 0.2592], ["H", 0.3333, 0.5, 0.2592], ["H", 0.5, 0.8333, 0.2592], ["H", 0.6667, 0.6667, 0.2592], ["H", 0.6667, 0.1667, 0.2592], ["H", 0.8333, 0.5, 0.2592], ["H", 0.0, 0.8333, 0.2592], ["H", 1.0, 0.3333, 0.2592], ["O", 0.5342, 0.6945, 0.8247], ["Zn", 0.9844, 0.3281, 0.8385], ["O", 0.0153, 0.8306, 0.6915], ["Zn", 0.9585, 0.8273, 0.7905], ["Zn", 0.8034, 0.961, 0.8356], ["O", 0.3452, 0.6913, 0.9605], ["O", 0.5605, 0.517, 0.8645], ["O", 0.2867, 0.2791, 0.7863], ["O", 0.5996, 0.2613, 0.8498], ["O", 0.8859, 0.4024, 0.8082], ["Zn", 0.4998, 0.1958, 0.934], ["Ti", 0.0352, 0.7055, 0.6674], ["O", 0.6095, 0.3929, 0.6983], ["O", 0.283, 0.116, 0.6443], ["Zn", 0.6472, 0.1619, 0.6651], ["Zn", 0.9686, 0.5306, 0.7739], ["Zn", 0.0147, 0.642, 0.8361], ["O", 0.6636, 0.0262, 0.6915], ["Zn", 0.7169, 0.7302, 0.734], ["O", 0.544, 0.8443, 0.9181], ["O", 0.7863, 0.4891, 0.905], ["O", 0.4173, 0.535, 0.7717], ["O", 0.226, 0.7131, 0.9118], ["O", 0.6737, 0.3258, 0.6436], ["Zn", 0.8988, 0.4189, 0.8888], ["Zn", 0.8238, 0.4823, 0.946], ["Ti", 0.6225, 0.4951, 0.8991], ["O", 0.9574, 0.8509, 0.9135], ["O", 0.2782, 0.2037, 0.8435], ["O", 0.2999, 0.2859, 0.6904], ["Zn", 0.0315, 0.1511, 0.7305], ["Zn", 0.1717, 0.5463, 0.9411], ["Zn", 0.4087, 0.1415, 0.8349], ["O", 0.9074, 0.5389, 0.6858], ["Zn", 0.6952, 0.4923, 0.6622], ["Zn", 0.7882, 0.498, 0.7245], ["O", 0.6429, 0.9671, 0.8559], ["Zn", 0.3352, 0.344, 0.9428], ["O", 0.1528, 0.0733, 0.7363], ["O", 0.302, 0.9701, 0.9137], ["O", 0.7979, 0.3577, 0.7501], ["Ti", 0.5088, 0.4337, 0.7719], ["O", 0.1536, 0.8425, 0.6386], ["O", 0.4722, 0.0035, 0.6424], ["Zn", 0.6512, 0.0323, 0.9369], ["O", 0.5451, 0.5342, 0.6451], ["O", 0.8271, 0.2458, 0.8672], ["Zn", 0.2707, 0.4371, 0.7045], ["O", 0.8568, 0.6725, 0.6438], ["O", 0.9892, 0.4815, 0.9609], ["O", 0.0607, 0.4163, 0.9092], ["O", 0.852, 0.2115, 0.6441], ["O", 0.225, 0.4251, 0.8567], ["O", 0.1738, 0.5689, 0.7735], ["O", 0.4126, 0.9923, 0.8577], ["Ti", 0.2611, 0.1033, 0.7672], ["O", 0.7628, 0.8027, 0.864], ["Zn", 0.7309, 0.4129, 0.8257], ["O", 0.6848, 0.0998, 0.8011], ["Ti", 0.3172, 0.9707, 0.6621], ["Ti", 0.6797, 0.6566, 0.831], ["O", 0.6087, 0.1386, 0.9075], ["Zn", 0.637, 0.8337, 0.8853], ["O", 0.2255, 0.7877, 0.6831], ["Ti", 0.9524, 0.3998, 0.6701], ["O", 0.8124, 0.2841, 0.6952], ["O", 0.1633, 0.3039, 0.6412], ["O", 0.36, 0.5566, 0.9108], ["Ti", 0.3183, 0.8497, 0.9402], ["O", 0.4709, 0.3456, 0.9138], ["Ti", 0.8324, 0.7983, 0.943], ["O", 0.002, 0.1242, 0.6892], ["O", 0.3147, 0.1589, 0.9574], ["O", 0.1685, 0.3453, 0.9589], ["O", 0.3162, 0.7207, 0.8625], ["O", 0.5742, 0.0634, 0.744], ["O", 0.9104, 0.8433, 0.7492], ["O", 0.434, 0.2644, 0.7465], ["Ti", 0.2165, 0.4298, 0.7732], ["O", 0.1676, 0.3524, 0.7387], ["O", 0.6046, 0.4795, 0.8066], ["Zn", 0.2257, 0.7662, 0.7804], ["Ti", 0.0524, 0.8355, 0.7325], ["Zn", 0.144, 0.9768, 0.9388], ["Ti", 0.1407, 0.1786, 0.8169], ["Zn", 0.3744, 0.3894, 0.8572], ["O", 0.1181, 0.4576, 0.6858], ["O", 0.1058, 0.8139, 0.8634], ["O", 0.9783, 0.1258, 0.837], ["O", 0.419, 0.6255, 0.6954], ["O", 0.6866, 0.8518, 0.6444], ["O", 0.7961, 0.8083, 0.8087], ["Zn", 0.982, 0.2876, 0.9411], ["Zn", 0.522, 0.733, 0.7842], ["O", 0.1774, 0.8338, 0.9625], ["O", 0.8377, 0.6582, 0.9625], ["O", 0.6828, 0.8167, 0.9611], ["O", 0.4183, 0.1097, 0.7935], ["O", 0.22, 0.9089, 0.7562], ["Zn", 0.8645, 0.834, 0.6657], ["Ti", 0.6377, 0.1354, 0.8688], ["O", 0.0426, 0.7124, 0.7982], ["O", 0.6528, 0.5393, 0.7485], ["O", 0.7017, 0.7312, 0.6911], ["O", 0.4021, 0.0877, 0.693], ["Ti", 0.7567, 0.2008, 0.7306], ["Ti", 0.1465, 0.1674, 0.663], ["Zn", 0.2714, 0.6469, 0.674], ["O", 0.8207, 0.1459, 0.9585], ["O", 0.3925, 0.6789, 0.6417], ["Ti", 0.2686, 0.855, 0.8789], ["O", 0.9793, 0.6499, 0.7394], ["O", 0.9809, 0.9606, 0.9618], ["O", 0.4745, 0.5227, 0.962], ["Ti", 0.4363, 0.2578, 0.7068], ["O", 0.4215, 0.8454, 0.7946], ["O", 0.1124, 0.0252, 0.7965], ["Ti", 0.4939, 0.6653, 0.936], ["Zn", 0.9185, 0.7744, 0.8752], ["Zn", 0.4674, 0.8275, 0.8361], ["O", 0.4817, 0.991, 0.9604], ["Zn", 0.5814, 0.9023, 0.7213], ["Ti", 0.5486, 0.6799, 0.6656], ["Zn", 0.869, 0.237, 0.7869], ["O", 0.047, 0.5186, 0.8597], ["O", 0.8736, 0.1552, 0.7482], ["O", 0.8225, 0.608, 0.8453], ["O", 0.0758, 0.3072, 0.7993], ["Ti", 0.5269, 0.0341, 0.7825], ["Zn", 0.8217, 0.0487, 0.6684], ["O", 0.658, 0.6608, 0.9178], ["Ti", 0.2103, 0.543, 0.88], ["O", 0.6532, 0.3262, 0.9603], ["O", 0.0285, 0.5424, 0.641], ["O", 0.9932, 0.0031, 0.6428], ["O", 0.6117, 0.8086, 0.7495]]}, "definitions": "The barrier for holes is the channel's valence edge less the insulator's, and that for electrons is the insulator's conduction edge less the channel's. By our own rule, the glass's valence edge passes over one filled level for every 20 anions, which in oxides usually puts it 0.2 to 0.7 eV under the highest, and with nitrogen can put it further. Its conduction edge passes over up to as many empty levels that are spread over fewer than ten atoms.", "run_times": ["r²SCAN and HSE06 on the channel's crystal (4 atoms): 11 s on 16 vCPUs (Intel Xeon).", "melt, quench and vibrations of the glass with PET-MAD, 6 runs (120 atoms): 2,623 to 2,769 s each on 4 vCPUs (AMD EPYC).", "r²SCAN relaxation of the glass in the DFT code, 6 runs (120 atoms): 228 to 1,535 s each on 16 vCPUs (AMD EPYC, Intel Xeon).", "levels of the glass in the DFT code, once with HSE06 and twice with dielectric-dependent PBE0, 6 runs (120 atoms): 412 to 1,030 s each on 16 vCPUs (AMD EPYC, Intel Xeon).", "melt and quench of the insulator on the channel with PET-MAD, 10 runs (304 atoms): 596 to 3,582 s each on 16 vCPUs (AMD EPYC, Intel Xeon).", "r²SCAN relaxation of the stack in the DFT code, 10 runs (394 atoms): 591 to 1,697 s each on 16 vCPUs (Intel Xeon)."]}